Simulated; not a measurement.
{"formula": "PbTeO3", "space_group": "P4_1", "property": "point defect", "of": {"defect": "interstitial H"}, "method": {"name": "HSE06 supercell at one k-point, with the atoms held where r²SCAN left them after a search in PBEsol, and corrected for its size", "program": "VASP 6.6.1, with our DFT code for the band gap and the permittivities, and pydefect 0.10.1 for the correction"}, "notes": ["Charges from +1 to −1 were calculated, in a supercell of 80 atoms whose images lie 10.7 Å apart. There, at one mean-value k-point, away from Γ, VASP relaxed ten defect structures with PBEsol, and then, with r²SCAN, the best at each charge that the defect held. A relaxation stops, often at its first step in the second functional, once it is predicted to gain under 4 meV more in the first or 8 meV in the second, and that gain is counted. One that runs out of steps may have up to 50 meV left. The size correction (after Kumagai and Oba) uses a static permittivity of 22 to 28 by axis.", "Only its likeliest places were calculated, so a lower one may have been missed. Only the nearest neighbours are listed, so longer bonds may be left out.", "In such a compound of Pb, HSE06's gap may be too wide as well as too narrow, and the levels' depths err with it.", "The remaining notes are on the crystal's structure and ground state.", "The gap in r²SCAN is typically 20 to 30% too narrow, by our tests.", "With spin–orbit coupling a gap in r²SCAN is usually too narrow, so it needn't be nearer the real one than the gap without."], "caution": "Some of these results are doubtful; see the notes after them.", "values": {"host_band_gap_eV": 3.82, "stable_charges": null, "transition_levels": [{"charges": "+1/-1", "above_valence_band_eV": null, "below_conduction_band_eV": null}]}, "structure": {"cell": {"a": 5.363, "c": 11.998}, "sites": [["Pb", "4a", 0.2442, 0.2441, 0], ["Te", "4a", 0.2497, 0.2562, 0.4913], ["O", "4a", 0.018, 0.6143, 0.3387], ["O", "4a", 0.0634, 0.8801, 0.9521], ["O", "4a", 0.1215, 0.4773, 0.5976]], "relaxed_in": "r²SCAN", "starting_structure": "a calculated one from the Materials Project"}, "ground_state": {"method": "r²SCAN", "program": "our DFT code", "energy_above_hull_meV_per_atom": 0, "magnetic_order": "none"}, "notes_on_the_results": {"notes": ["VASP then ran HSE06 on three of the defect's structures and on the perfect cell, with the atoms held. Those are the states that were stable in r²SCAN or might become so, and the hybrid hasn't tested any other charge. The valence-band top is the perfect cell's highest level, moved by r²SCAN's step from its k-point to the true top, and the gap of 3.8 eV is HSE06's by our DFT code. These values leave out spin–orbit coupling, which narrows the ground state's gap by 0.19 eV.", "As the Fermi level rises through the gap, the defect's charge seems to go from +1 to −1. (+1/−1) isn't settled: at a charge of 0, the study in r²SCAN, with self-interaction taken out, traps its electron, and the hybrid binds it less than that study does, and by under 0.6 eV if at all, on a structure from that study. Whatever that state's energy, the charges +1 and −1 cross 3.18 eV above the valence-band top and 0.64 eV below the conduction-band bottom, so the donor level is at least that deep. The charge of −1 may not be stable at all, since the state at a charge of 0 may lie lower.", "Counting from the valence-band top, the study from r²SCAN's energies, in the same gap, has (+1/0) at 2.96 eV; (0/−1) unsettled at 3.20 eV. That study's energy at a charge of 0 isn't plain r²SCAN's, whose self-interaction tends to spread a carrier. The trapped electron's energy is taken from its orbital, as calculated in the same structure without that carrier. Not all of that study's levels are settled.", "At a charge of +1, it has 1 O at 1.00 Å. At a charge of −1, it has 1 Te at 1.91 Å and 1 Pb at 2.28 Å.", "With self-interaction taken out, the study in r²SCAN traps an electron 0.86 eV from the conduction-band bottom, at a charge of 0. Methods can differ by half an eV or more on such a carrier, even on one structure.", "These further numbers aren't settled. A state at a charge of 0 isn't counted, since a carrier is bound less than in r²SCAN with its self-interaction taken out. If it is counted, then by HSE06's own states, at +1, 0 and −1, the metastable (+1/0) lies 0.36 eV below the conduction-band bottom."], "on_the_method": {"known_error": "This sort of defect wasn't checked systematically, but donors' levels deeper than 0.1 eV were 0.3 eV from measured ones on average, and anion vacancies' 0.5 eV."}}, "run_times": {"this_property": ["Our DFT code, r²SCAN single point (20 atoms, 36 k-points): 16 s on 4 vCPUs (Intel Xeon 6975P-C).", "Our DFT code, HSE06 single point with band energies (20 atoms, 16 k-points, bands at 3 k-points): 86 s on 16 vCPUs (Intel Xeon).", "Our DFT code, r²SCAN single point with band energies (20 atoms, 64 k-points, bands at 4 k-points): 12 s on 4 vCPUs (AMD EPYC 9R45).", "Our DFT code, r²SCAN DFPT Γ-point phonons, permittivity and Born charges with their ground state (20 atoms, 36 k-points, further k-points of its own for the field's response): 4.5 min on 4 vCPUs (Intel Xeon Platinum 8375C).", "pydefect, finite-size charge corrections, 21 runs: 2 to 5 s each on 4 vCPUs (AMD EPYC), summing to 59 s.", "Its runs, timed or not, include those on the perfect crystal, and the semilocal search for the defect's structures."]}}